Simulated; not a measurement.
{"formula": "LaIrIn2", "space_group": "Cmcm", "property": "Raman spectrum", "method": {"name": "harmonic modes at Γ, from force constants by perturbation theory in r²SCAN", "program": "The DFT code, with our own scripts for the modes and their symmetries", "known_error": "In our tests on 8 metals, half of 23 measured Raman lines were met within 2.1%, but three were 13 to 15% off."}, "notes": ["The lines' areas aren't calculated.", "The k-points can move a metal's low modes far: in our tests a denser mesh raised one by half in one metal, and made a large imaginary one real in another.", "Wavevectors q are in the reciprocal axes of the conventional cell. After ≡ comes the shortest equivalent one.", "The values leave out spin–orbit coupling."], "caution": "Some of these results are doubtful; see the notes after them.", "structure": {"cell": {"a": 4.465, "b": 10.285, "c": 8.14}, "sites": [["La", "4c", 0, 0.0648, 0.25], ["Ir", "4c", 0, 0.7865, 0.25], ["In", "8f", 0, 0.3504, 0.051]], "relaxed_in": "r²SCAN", "starting_structure": "a calculated one from the Materials Project"}, "values": {"lines_allowed_by_symmetry": 12, "strongest_line_cm-1": null, "strongest_line_percent_of_area": null, "strongest_line_efficiency_1e-9_per_cm_per_sr": null, "total_efficiency_1e-9_per_cm_per_sr": null, "lines": [{"frequency_cm-1": 55, "symmetry": "B1g", "kinetic_energy_and_motion": "Ir 74%, In 17%"}, {"frequency_cm-1": 67, "symmetry": "Ag", "kinetic_energy_and_motion": "Ir 85%"}, {"frequency_cm-1": 84, "symmetry": "B1g", "kinetic_energy_and_motion": "La 89%"}, {"frequency_cm-1": 87, "symmetry": "B3g", "kinetic_energy_and_motion": "La 58%, In 21%, Ir 21%"}, {"frequency_cm-1": 90, "symmetry": "Ag", "kinetic_energy_and_motion": "La 57%, In 31%"}, {"frequency_cm-1": 113, "symmetry": "B3g", "kinetic_energy_and_motion": "Ir 50%, In 44%"}, {"frequency_cm-1": 124, "symmetry": "B3g", "kinetic_energy_and_motion": "In 62%, La 34%"}, {"frequency_cm-1": 136, "symmetry": "B2g", "kinetic_energy_and_motion": "In 100%"}, {"frequency_cm-1": 142, "symmetry": "Ag", "kinetic_energy_and_motion": "In 97%"}, {"frequency_cm-1": 142, "symmetry": "B3g", "kinetic_energy_and_motion": "In 73%, Ir 25%"}, {"frequency_cm-1": 150, "symmetry": "B1g", "kinetic_energy_and_motion": "In 83%, Ir 15%"}, {"frequency_cm-1": 155, "symmetry": "Ag", "kinetic_energy_and_motion": "In 67%, La 32%"}], "optical_modes_by_where_symmetry_allows_them": {"Raman": "4Ag + 3B1g + B2g + 4B3g", "infrared": "3B1u + 3B2u + 2B3u", "neither Raman nor infrared": "Au"}}, "ground_state": {"method": "r²SCAN", "program": "dft", "energy_above_hull_meV_per_atom": 0, "magnetic_order": "none"}, "notes_on_the_results": {"notes": ["In r²SCAN the crystal has no gap, so any laser would be in resonance.", "Its harmonic spectrum, by frozen waves, has a mode of 21i cm⁻¹ at the zone-boundary point q = (1, 0, 0) ≡ (0, 1, 0), so the crystal may distort at 0 K, and all of this is for the undistorted structure."]}, "run_times": {"this_property": ["r²SCAN DFPT Γ-point phonons with their ground state (8 atoms, 480 k-points): 8.8 min on 16 vCPUs (AMD EPYC)."]}}